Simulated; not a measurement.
{"formula": "Ag2RhV2S6", "space_group": "P-1", "property": "effective masses", "method": {"name": "r²SCAN without spin–orbit coupling or phonons, as the bare bands' conductivity masses, averaged over each edge's carriers at 300 K", "program": "The DFT code and BoltzTraP2 26.3.1"}, "notes": ["A carrier's mass is the harmonic mean over directions.", "The distance to the next band is the least at one k-point, among the states within 0.1 eV of the edge.", "The moments are held in their order, which a real crystal may have lost at 300 K. Another order, even of nearly the same energy, can halve or double a heavy mass.", "The remaining notes are on the crystal's structure and ground state.", "r²SCAN can choose the wrong magnetic order, or give one to a crystal that really has none."], "caution": "Some of these results are doubtful; see the notes after them.", "structure": {"cell": {"a": 5.783, "b": 5.862, "c": 7.416, "alpha": 77.59, "beta": 86.8, "gamma": 63.38}, "sites": [["Ag", "2i", 0.3134, 0.844, 0.5082], ["Rh", "1a", 0, 0, 0], ["V", "2i", 0.2836, 0.3341, 0.9956], ["S", "2i", 0.0298, 0.6026, 0.2047], ["S", "2i", 0.3247, 0.7204, 0.8338], ["S", "2i", 0.3578, 0.9326, 0.1849]], "relaxed_in": "r²SCAN", "starting_structure": "a calculated one from the Alexandria database"}, "values": {"electron_mass_mₑ": 3.9, "electron_masses_by_direction_mₑ": {"at 6° from [1−10]": 3.1, "at 11° from [11−1]": 3.5, "at 9° from [101]": 6.3}, "electron_density_of_states_mass_mₑ": 6.4, "effective_density_of_conduction_states_at_300_K_per_cm3": 4.1e+20, "distance_to_the_next_conduction_band_of_its_spin_eV": 0.04, "hole_mass_mₑ": 7.1, "hole_masses_by_direction_mₑ": {"at 16° from the normal to the ac plane": 3.9, "at 15° from [10−1]": 8.1, "at 11° from [101]": 24}, "hole_density_of_states_mass_mₑ": 8.6, "effective_density_of_valence_states_at_300_K_per_cm3": 6.3e+20, "distance_to_the_next_valence_band_of_its_spin_eV": 0.16}, "ground_state": {"method": "r²SCAN", "program": "dft", "energy_above_hull_meV_per_atom": 21, "magnetic_order": "antiferromagnetic"}, "notes_on_the_results": {"notes": ["HSE06 puts a band edge in another valley, so the masses may differ from these.", "The gap of these bands, 0.81 eV, is well under HSE06's, 1.65, but HSE06 can overstate the gaps of such compounds, so either may be the nearer.", "The magnetic cell is twice as large as the crystal's primitive cell. That folds the bands, so the next band can be the same one, brought from another wavevector.", "The remaining notes are on the crystal's structure and ground state.", "The crystal's relaxation began in space group C2/m with 11 atoms in the primitive cell, and didn't keep that symmetry.", "Against the structure on which the magnetic orders were first compared, the lowest one's relaxation strains the crystal by up to 4.3% and shifts atoms by up to 0.15 Å.", "Without a U, the gap in r²SCAN of a compound with moments on an open d shell can be several times too narrow."], "on_the_method": {"known_error": "We have no test on magnets or on bands as narrow as its electrons' and holes', whose masses depend strongly on the functional, and whose real carriers often hop as small polarons."}}, "run_times": {"this_property": ["r²SCAN single point with band energies, 6 runs (22 atoms, 300 k-points, spin-polarised): from 66 s (bands at 71 k-points) to 4.2 min (bands at 320 k-points) on 16 vCPUs, summing to 12 min.", "BoltzTraP2, band interpolation and Boltzmann transport (22 atoms, 16 bands, 411 irreducible k-points): 8 s on 4 vCPUs (AMD EPYC).", "Together these used 3.3 vCPU-hours."]}}